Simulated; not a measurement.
{"formula": "Ag6Zn5Al", "space_group": "Cmmm", "property": "electric field gradients and quadrupole couplings", "method": {"name": "r²SCAN", "program": "dft", "known_error": "In our tests on 74 crystals, 83 quadrupole couplings of various elements lay typically 10% from the measured ones, and within 25% four times in five, though small ones can be far off."}, "notes": ["The gradients are for atoms at rest. Vzz is the tensor's principal value of largest size. A coupling is the size of eQVzz/h, for the isotope's tabulated quadrupole moment Q (Stone, IAEA, INDC(NDS)-0833, 2021). A site's number counts its element's sites in the structure's order."], "caution": "Some of these results are doubtful; see the notes after them.", "structure": {"cell": {"a": 4.415, "b": 13.247, "c": 6.389}, "sites": [["Ag", "4k", 0, 0, 0.2473], ["Ag", "8n", 0, 0.3328, 0.2505], ["Zn", "2b", 0.5, 0, 0], ["Zn", "4i", 0, 0.1673, 0], ["Zn", "4j", 0, 0.1658, 0.5], ["Al", "2c", 0.5, 0, 0.5]], "relaxed_in": "r²SCAN", "starting_structure": "a calculated one from the Alexandria database"}, "values": {"sites": {"Ag1": {"Vzz_1e21_V_per_m2": null}, "Ag2": {"Vzz_1e21_V_per_m2": 0.51, "asymmetry": 0.41}, "Zn1": {"Vzz_1e21_V_per_m2": -0.53, "asymmetry": 0.87, "isotope": "67Zn", "quadrupole_coupling_size_MHz": 1.56, "highest_NQR_line_MHz": 0.42}, "Zn2": {"Vzz_1e21_V_per_m2": -0.15, "asymmetry": 0.49, "isotope": "67Zn", "quadrupole_coupling_size_MHz": 0.442, "highest_NQR_line_MHz": 0.127}, "Zn3": {"Vzz_1e21_V_per_m2": -0.23, "asymmetry": 0.82, "isotope": "67Zn", "quadrupole_coupling_size_MHz": 0.672, "highest_NQR_line_MHz": 0.183}, "Al": {"Vzz_1e21_V_per_m2": -0.17, "asymmetry": 0.67, "Vzz_axis": "along b", "isotope": "27Al", "quadrupole_coupling_size_MHz": 0.605, "highest_NQR_line_MHz": 0.169}}}, "ground_state": {"method": "r²SCAN", "program": "dft", "energy_above_hull_meV_per_atom": 20, "magnetic_order": "none"}, "notes_on_the_results": {"notes": ["In 10²¹ V/m², Vzz comes out as +0.36 (asymmetry 0.98) at Ag1. That isn't given as a value, since it changes much with the k-points.", "At Al, a coarser mesh of k-points changes the gradient by 9%.", "By Löwdin's projections, Al's p orbital along the axis of Vzz holds 1.09 electrons, and the two across it 1.06 each on average. These counts move charge from anions to cations, so they compare only between sites with like neighbours, and to about 0.03 electron. In our tests an imbalance of under 0.2 electron followed the gradient poorly.", "At Ag2, Zn1, Zn2 and Zn3, a coarser mesh of k-points may change the gradient by up to a quarter, or by 0.04 × 10²¹ V/m² where it is small.", "Where the asymmetry is near 1, Vzz's sign and axis say little."]}, "run_times": {"this_property": ["r²SCAN single point with electric field gradients (12 atoms, 1,050 k-points): 22 s on 16 vCPUs (AMD EPYC).", "r²SCAN single point with electric field gradients (12 atoms, 480 k-points): 30 s on 4 vCPUs (AMD EPYC).", "r²SCAN single point (12 atoms, 480 k-points): 56 s on 4 vCPUs (AMD EPYC).", "Together these used 12 vCPU-minutes."]}}